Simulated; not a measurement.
{"formula": "CH6MnN10", "space_group": "P2_1/c", "property": "relaxed structure and formation energy", "method": {"name": "r²SCAN+rVV10", "program": "dft", "known_error": "On molecular and organic crystals with hydrogen in our tests, none with a Hubbard U, it put 14 formation energies 0.1 eV per atom below their measured enthalpies, and made volumes 5% too small, on average. Its competing phases and elements may have used any of our builds. Put on one zero, their energies agreed within 0.13 meV per atom in nine of ten, but about one magnetic run in fifty ended in another state."}, "notes": ["The hull is built from a list of measured and predicted phases of these elements, in the same method. Most of those were relaxed by a learned potential and then loosely by DFT, which in a few left the potential's cell as it was.", "In our tests the cohesive energies of 22 transition metals missed by 0.4 eV per atom on average, and a compound carries its elements' errors in proportion.", "The formation energy leaves out zero-point energy, which matters with so much hydrogen, and in our tests those of compounds rich in N–H bonds lay 0.06 to 0.19 eV per atom below their measured enthalpies.", "An organic compound can lie far above the hull and still keep, since its bonds change only over high barriers.", "The groups are judged by their atoms' distances, and leave out bonds to metals.", "A label such as N1 counts that element's sites, in the structure's order.", "Our list of phases has no other structure of this formula, so none was compared.", "r²SCAN makes azides too stable beside N₂. In our tests without dispersion, 11 metal azides all came out below their measured formation enthalpies (Gray and Waddington, 1956, Proc. R. Soc. Lond. A 235, 106), by 0.5 to 1.1 eV for each N₃ group. So an azide can seem stable though the real one would release energy by giving off N₂.", "Its gap is called direct or indirect in the zone of the magnetic cell, which is twice as large as the crystal's primitive cell and folds its bands.", "Without a U, the gap in r²SCAN+rVV10 of a compound with moments on an open d shell can be several times too narrow.", "r²SCAN+rVV10 can choose the wrong magnetic order, or give one to a crystal that really has none."], "caution": "Some of these results are doubtful; see the notes after them.", "values": {"formation_energy_eV_per_atom": 0.037, "energy_above_hull_meV_per_atom": 297, "cohesive_energy_eV_per_atom": 4.03, "band_gap_eV": 2.76, "gap_is_direct": false, "least_direct_gap_eV": 2.81, "density_g_per_cm3": 1.89, "volume_Å3_per_atom": 10.4, "magnetic_order": "antiferromagnetic", "kind_of_order_is_decided_in_this_method": true, "net_moment_μB_per_formula_unit": 0.0, "covalent_groups_of_non_metals_per_formula_unit": {"CH6N": 1, "N3": 3}, "dimensions_of_bonding": 3, "is_polar": false, "nearest_neighbours_Å": {"N–H": 1.03, "C–H": 1.09, "N–N": 1.17, "Mn–N": 2.15}, "neighbours": {"Mn": "6 N at 2.15 to 2.21 Å [MnN₆ octahedron, angles 86 to 94°; 2 more N at 2.91 to 2.96 Å]", "C": "3 H at 1.09 Å and 1 N at 1.49 Å", "N1, N2, N3 and N9": "2 N at 1.17 to 1.18 Å (178 to 180° apart)", "N4, N5, N6, N7, N8 and N11": "1 N at 1.17 to 1.18 Å and 1 Mn at 2.15 to 2.21 Å (N–N–Mn 118 to 133°)", "N10": "3 H at 1.03 Å and 1 C at 1.49 Å", "H1, H3 and H6": "1 C at 1.09 Å", "H2 and H5": "1 N at 1.03 Å, facing 1 N at 1.91 to 1.92 Å (N–H···N 150 to 169°)", "H4": "1 N at 1.03 Å, facing 1 N at 2.05 Å (N–H···N 148°)"}, "lowest_mixture_of_other_formulas": [{"formula": "N2", "space_group": "P4_2/mnm", "share_of_atoms": 0.315, "formation_energy_eV_per_atom": -0.047, "structure_is_from": "the Materials Project"}, {"formula": "NH3", "space_group": "P2_13", "share_of_atoms": 0.296, "formation_energy_eV_per_atom": -0.365, "structure_is_from": "the Materials Project"}, {"formula": "C3H6N6", "space_group": "P2_1/c", "share_of_atoms": 0.278, "formation_energy_eV_per_atom": -0.23}, {"formula": "MnN", "space_group": "Fm-3m", "share_of_atoms": 0.111, "formation_energy_eV_per_atom": -0.664, "structure_is_from": "the Materials Project"}], "energy_above_that_mixture_meV_per_atom": 297}, "measured": ["Measured at 260 K: a = 6.221 Å, b = 7.253 Å, c = 18.333 Å and β = 102.18° (Journal of the American Chemical Society, 2013; COD 4121030). The relaxed volume is 7.4% smaller. In the measured cell, the relaxed fractional coordinates put every atom but H within 0.22 Å of its measured place, and every H within 0.37 Å. A measured place of H is often rough, above all where it was found with X-rays, which hardly see H and put it too near the atom that it is bonded to.", "Measured: volume 11.11 Å³/atom (200 K, diffraction).", "Measured: volume 11.23 Å³/atom (260 K, diffraction)."], "structure": {"cell": {"a": 6.05, "b": 6.921, "c": 18.27, "beta": 101.86}, "sites": [["Mn", "4e", 0.1329, 0.2441, 0.3829], ["C", "4e", 0.3978, 0.2107, 0.666], ["N", "2a", 0, 0, 0], ["N", "2c", 0, 0, 0.5], ["N", "4e", 0.034, 0.5363, 0.2665], ["N", "4e", 0.0722, -0.0098, 0.4452], ["N", "4e", 0.1102, 0.0665, 0.2852], ["N", "4e", 0.1554, 0.0824, 0.9857], ["N", "4e", 0.1752, 0.5003, 0.3196], ["N", "4e", 0.2292, 0.6941, 0.6448], ["N", "4e", 0.3686, 0.7503, 0.6142], ["N", "4e", 0.4951, 0.7331, 0.9], ["N", "4e", 0.491, 0.1937, 0.4167], ["H", "4e", 0.2366, 0.1371, 0.6484], ["H", "4e", 0.3485, 0.6875, 0.3841], ["H", "4e", 0.3714, 0.1465, 0.1873], ["H", "4e", 0.4574, 0.6003, 0.9194], ["H", "4e", 0.3984, 0.195, 0.0572], ["H", "4e", 0.5112, 0.1275, 0.7084]], "relaxed_in": "r²SCAN+rVV10", "before_relaxation": {"source": "a measured one from the Crystallography Open Database", "space_group": "P2_1/c", "cell": {"a": 6.221, "b": 7.253, "c": 18.333, "beta": 102.18}, "sites": [["Mn", "4e", 0.1313, 0.2495, 0.383], ["C", "4e", 0.4103, 0.219, 0.6561], ["N", "2a", 0, 0, 0], ["N", "2c", 0, 0, 0.5], ["N", "4e", 0.0223, 0.5377, 0.2663], ["N", "4e", 0.096, 0.0068, 0.452], ["N", "4e", 0.1138, 0.0733, 0.285], ["N", "4e", 0.1532, 0.0749, 0.985], ["N", "4e", 0.1577, 0.5019, 0.3189], ["N", "4e", 0.2318, 0.7111, 0.6446], ["N", "4e", 0.3722, 0.7483, 0.6146], ["N", "4e", 0.4733, 0.739, 0.904], ["N", "4e", 0.4876, 0.2078, 0.4156], ["H", "4e", 0.2719, 0.159, 0.6376], ["H", "4e", 0.3604, 0.6844, 0.3899], ["H", "4e", 0.385, 0.1614, 0.1751], ["H", "4e", 0.4238, 0.6294, 0.9149], ["H", "4e", 0.4359, 0.2157, 0.0559], ["H", "4e", 0.4968, 0.1463, 0.6953]]}}, "notes_on_the_results": {"notes": ["DFT reaches this structure both by itself and after a learned potential has taken the relaxation's first steps. No distortion of lower symmetry was looked for, except any that an order of spins or orbitals brings, so the crystal may be unstable against one.", "Its volume ends 7% smaller than in the measured structure from which it began.", "The formation energy is relative to antiferromagnetic δ-Mn (lower in r²SCAN+rVV10 than its usual form), graphite, N₂ molecules and H₂ molecules."]}, "run_times": {"relaxation_and_ground_state": ["The learned potential PET-OMat, first guess at the structure, which DFT may not use (72 atoms): 29 s on 4 vCPUs (Intel Xeon).", "r²SCAN+rVV10 single point, 17 runs (spin-polarised): from 11 s (72 atoms, 12 k-points, light settings) to 28 s (144 atoms, 8 k-points, light settings) on 16 vCPUs, summing to 5.0 min.", "r²SCAN+rVV10 relaxation, 6 runs (spin-polarised): from 17 s (72 atoms, 12 k-points, 2 steps) to 85 s (144 atoms, 8 k-points, 10 steps) on 16 vCPUs (AMD EPYC), summing to 5.5 min.", "r²SCAN+rVV10 single point with band energies, 2 runs (144 atoms, 24 k-points, bands at 33 k-points, spin-polarised): 1.9 to 2.0 min each on 16 vCPUs (AMD EPYC).", "Together these used 3.9 vCPU-hours."]}}